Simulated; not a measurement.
{"formula": "Sr3Mn2NbO9", "space_group": "P-3m1", "property": "lattice thermal conductivity", "of": {"temperature_K": 300}, "method": {"name": "harmonic phonons by finite displacements in r²SCAN+U", "program": "Our DFT code for the forces and phonopy 4.13 for the interpolation, with our own scripts for the force constants and sums", "known_error": "In our tests of r²SCAN, 11 of 136 crystals with a measured structure had an imaginary mode, and in 7 crystals whose lowest mode was at 20i to 73i cm⁻¹, VASP's lay within 9 cm⁻¹ of it."}, "notes": ["Its magnetic state has less symmetry than its space group, as has any distortion that comes with it, which can split modes, and where it makes two kinds of one named point, the softer is listed.", "The remaining notes are on the crystal's structure and ground state.", "In our tests on oxides, the gap in r²SCAN with a U missed measured ones by 0.5 eV on average, and was about as often too wide as too narrow.", "r²SCAN+U can choose the wrong magnetic order, or give one to a crystal that really has none."], "caution": "Some of these results are doubtful; see the notes after them.", "structure": {"cell": {"a": 5.526, "c": 6.791}, "sites": [["Sr", "1a", 0, 0, 0], ["Sr", "2d", "1/3", "2/3", 0.3204], ["Mn", "2d", "1/3", "2/3", 0.8411], ["Nb", "1b", 0, 0, 0.5], ["O", "3e", 0.5, 0, 0], ["O", "6i", 0.1678, 0.8322, 0.6684]], "relaxed_in": "r²SCAN+U (U = 1.7 eV on Mn)", "starting_structure": "a calculated one from the Alexandria database"}, "values": {"conductivity_W_per_m_K": null}, "ground_state": {"method": "r²SCAN+U", "program": "our DFT code", "energy_above_hull_meV_per_atom": 0, "magnetic_order": "antiferromagnetic"}, "notes_on_the_results": {"notes": ["No conductivity was calculated, since the Boltzmann equation needs every phonon to be real.", "There are imaginary modes at 5 of the 6 wavevectors that were calculated. The lowest calculated mode is 271i cm⁻¹ at Γ. It has 100% of its kinetic energy on O. O moves furthest. So the crystal, as calculated, would distort at 0 K.", "The remaining notes are on the crystal's structure and ground state.", "In its magnetic order, a distortion strains the crystal by up to 2.5% and shifts atoms by up to 0.06 Å, which is averaged out in the structure that is given."]}, "run_times": {"this_property": ["Our DFT code, r²SCAN+U single point, 130 runs (spin-polarised): from 31 s (30 atoms, 144 k-points) to 2.8 min (60 atoms, 72 k-points) on 16 vCPUs, summing to 3.2 h.", "Our DFT code, PBEsol+U single point (30 atoms, 32 k-points, spin-polarised): 23 s on 4 vCPUs (AMD EPYC).", "Our DFT code, PBEsol+U single point, 2 runs (30 atoms, spin-polarised): 17 s (120 k-points) and 20 s (128 k-points) on 16 vCPUs (AMD EPYC).", "Our DFT code, PBEsol+U relaxation (30 atoms, 60 k-points, spin-polarised, 6 steps): 32 s on 16 vCPUs (AMD EPYC).", "Our DFT code, PBEsol+U single point with band energies, 2 runs (30 atoms, 120 k-points, spin-polarised): 42 s (bands at 72 k-points) and 61 s (bands at 135 k-points) on 16 vCPUs (AMD EPYC).", "Our DFT code, PBEsol+U DFPT permittivity and Born charges with their ground state (30 atoms, 120 k-points, 120-point k-mesh for the density and further k-points of its own for the field's response, spin-polarised): 18 min on 16 vCPUs (AMD EPYC).", "phonopy, phonon spectrum and thermal properties from given force constants (15 atoms): 7 s on 4 vCPUs (AMD EPYC).", "phonopy, phonon density of states from given force constants (15 atoms): 4 s on 4 vCPUs (AMD EPYC).", "Together these used 56 vCPU-hours."]}}